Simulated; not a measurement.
{"material": "Lu3Ru", "space_group": "Pnma (62)", "method": "Plane-wave PAW DFT in our DFT code, on a perfect, fully ordered crystal, which may really be disordered, or stable only at another pressure or temperature. The main method, r²SCAN, relaxed it at 0 K within its space group, and searched its primitive cell for a lower electronic or magnetic state. Its Fermi surface is in r²SCAN, PBEsol, LAK (the meta-GGA of Lebeda, Aschebrock and Kümmel), HSE06 and r²SCAN with spin–orbit coupling, all from that structure and any moments, with no further search. Spin–orbit coupling is left out unless it's named. The interpolated bands were cut into sheets at a row of energies, for a thermal mean at 295 K, and Chambers's formula was summed over the electrons' semiclassical orbits on them, without magnetic breakdown. Except in any section on phonons, the scattering isn't calculated. Every state is assumed to have either the same mean free path λ or the same relaxation time, whose size then cancels from the weak-field Hall coefficient. In r²SCAN, PBEsol, LAK, HSE06 and r²SCAN with spin–orbit coupling the sheets are the program's coarser ones, since the run with the usual ones failed. The Hall tensors for assumed scattering in r²SCAN, PBEsol, LAK, HSE06 and r²SCAN with spin–orbit coupling, at 295 K, and any bands' parts of them, come instead from further runs, in which our own code summed the weak-field limit of Chambers's formula over the sheets' triangles, with no orbits. Those sheets were cut at the usual accuracy.", "definitions": "The Hall tensor R is that of E = (R B) × J, and is negative for electrons. Its mean is a third of its trace. The Hall density is 1/|eR|, from that mean, and counts the carriers only for a single round pocket. ρλ is the resistivity times an equal path, and its mean is that of the mean conductivity. The Hall mobility is the size of the mean R over the mean resistivity, so in an anisotropic metal it mixes directions. It's left out where the anisotropy is extreme, or puts it above the mobility for every choice of axes. The ballistic conductance is per area of the named plane. x lies along a, y in the plane of a and b, and z at right angles to both.", "tests": "Our tests, as shares of a Hall tensor's largest component (or of 0.5e-10 m³/C, if that is more), for assumed scattering: in the main method, finer meshes and sheets moved about 4,000 metals' tensors at 0 K by a median 0.3%, about one in 100 by over 10%, and the worst by 56%. Our own sum over the triangles stands in for the orbits where the usual sheets failed, where ρλ differs over tenfold between directions, or where the tensors at 0 and 295 K lie very far apart. In PBEsol, VASP with BoltzTraP2 repeated 131 cells of up to 8 atoms within a median 2.5% for equal paths and 5% for equal times, though a tenth were over about 20% off, and the worst 73%. The finer settings moved the mean transverse magnetoresistance at 100 T nm by a median 0.3% of itself and up to 20%, where it's over 0.001%. HSE06's k-mesh is twice as coarse as the others', and neither it nor the phonons' meshes were tested.", "lab_check": "Our Hall coefficients missed their lab check, which was fixed beforehand for equal paths. In 15 nonmagnetic compounds at room temperature, two of them silicides and none an aluminide, the main method's differed from the measured ones by a median 59%, with one sign wrong, and 5 of 14 elements' signs were wrong too. For equal times the compounds' differed by 57%, with no sign wrong. With the phonons' own scattering they differed by 39%, with no sign wrong, in the 14 that gave a value. Most of the measurements are of films or were read off figures, and three doubtful ones were left out. Other studies of three of our worst misses, which we looked for only afterwards, differ from those used by up to tenfold and lie nearer to ours, so these figures may overstate our errors up to twofold.", "series": ["Crystals in Pnma with 4 Ru and 4+8 X in the primitive cell: Hall coefficients", "Crystals in Pnma with 4+8 Lu and 4 X in the primitive cell: Hall coefficients"], "doubts": ["Some of these results are doubtful; see the notes after them."], "with_the_phonons'_scattering": "Its phonons weren't calculated, so its stability is unchecked too.", "Hall_coefficient_at_295_K_for_assumed_scattering_1e-10_m3_C": {"r²SCAN": {"equal_mean_free_paths": {"field along a": -7.38, "field along b": -14.7, "field along c": -0.881, "mean": -7.66}, "equal_relaxation_times": {"field along a": -3.83, "field along b": -12.8, "field along c": -2.56, "mean": -6.41}}, "PBEsol": {"equal_mean_free_paths": {"field along a": -8.31, "field along b": -9.76, "field along c": -0.127, "mean": -6.07}, "equal_relaxation_times": {"field along a": -5.88, "field along b": -7.41, "field along c": -3.54, "mean": -5.61}}, "LAK": {"equal_mean_free_paths": {"field along a": -5.98, "field along b": -16.2, "field along c": -1.49, "mean": -7.91}, "equal_relaxation_times": {"field along a": -4.39, "field along b": -17.4, "field along c": -2.42, "mean": -8.08}}, "HSE06": {"equal_mean_free_paths": {"field along a": -6.48, "field along b": -21.0, "field along c": -3.75, "mean": -10.4}, "equal_relaxation_times": {"field along a": -4.21, "field along b": -20.4, "field along c": -5.06, "mean": -9.89}}, "r²SCAN with spin–orbit coupling": {"equal_mean_free_paths": {"field along a": -9.95, "field along b": -18.0, "field along c": -0.222, "mean": -9.39}, "equal_relaxation_times": {"field along a": -10.8, "field along b": -16.3, "field along c": -2.23, "mean": -9.76}}}, "its_mean_for_equal_paths": {"sign": "All 5 methods with a value have it negative, though they share that assumption.", "range_across_methods_1e-10_m3_C": 4.33, "as_percent_of_their_mean_size": 52.0}, "from_that_mean": {"r²SCAN": {"sign": "as of electrons", "Hall_density_1e22_per_cm3": 0.815, "Hall_density_per_atom": 0.198, "Hall_mobility_for_each_nm_of_path_cm2_V_s": 2.03}, "PBEsol": {"sign": "as of electrons", "Hall_density_1e22_per_cm3": 1.03, "Hall_density_per_atom": 0.25, "Hall_mobility_for_each_nm_of_path_cm2_V_s": 1.67}, "LAK": {"sign": "as of electrons", "Hall_density_1e22_per_cm3": 0.789, "Hall_density_per_atom": 0.191, "Hall_mobility_for_each_nm_of_path_cm2_V_s": 2.03}, "HSE06": {"sign": "as of electrons", "Hall_density_1e22_per_cm3": 0.6, "Hall_density_per_atom": 0.146, "Hall_mobility_for_each_nm_of_path_cm2_V_s": 2.58}, "r²SCAN with spin–orbit coupling": {"sign": "as of electrons", "Hall_density_1e22_per_cm3": 0.664, "Hall_density_per_atom": 0.161, "Hall_mobility_for_each_nm_of_path_cm2_V_s": 2.25}}, "by_band_in_r²SCAN_for_equal_paths": {"about": "The bands near the Fermi level, upwards in energy, but for those with next to no part. Two that a screw axis sticks together on a face of the zone count as one.", "bands": [{"percent_of_the_conductivity": 46.8, "part_of_the_mean_Hall_coefficient_1e-10_m3_C": 14.9}, {"percent_of_the_conductivity": 53.2, "part_of_the_mean_Hall_coefficient_1e-10_m3_C": -22.6}]}, "magnetoresistance": {"about": "The rise of the resistivity in a field, in % and to no finer than 0.001, for equal paths. It depends only on the field times the path. A mean is over fields and currents along x, y and z. These values have no lab check.", "transverse_mean": {"r²SCAN": {"100 T nm": 4.4, "1000 T nm": 100.0}, "PBEsol": {"100 T nm": 4.1, "1000 T nm": 100.0}, "LAK": {"100 T nm": 4.7, "1000 T nm": 110.0}, "HSE06": {"100 T nm": 4.8, "1000 T nm": 110.0}, "r²SCAN with spin–orbit coupling": {"100 T nm": 5.0, "1000 T nm": 120.0}}, "longitudinal_mean": {"r²SCAN": {"100 T nm": 2.4, "1000 T nm": 46.0}, "PBEsol": {"100 T nm": 2.2, "1000 T nm": 46.0}, "LAK": {"100 T nm": 2.5, "1000 T nm": 46.0}, "HSE06": {"100 T nm": 2.6, "1000 T nm": 47.0}, "r²SCAN with spin–orbit coupling": {"100 T nm": 2.0, "1000 T nm": 37.0}}, "in_r²SCAN_at_100_T_nm": {"field along x": {"current along x": 3.1, "current along y": 4.5, "current along z": 6.1}, "field along y": {"current along x": 4.8, "current along y": 1.8, "current along z": 3.3}, "field along z": {"current along x": 4.7, "current along y": 2.7, "current along z": 2.3}}}, "Fermi_surface": {"r²SCAN": {"rho_lambda_1e-16_ohm_m2": {"along a": 51.7, "along b": 27.7, "along c": 41.5, "mean": 37.7}, "mean_speed_1e5_m_s": 2.82, "ballistic_conductance_1e15_S_m2": {"(001)": 0.189, "(100)": 0.164, "(010)": 0.246, "(110)": 0.197, "(101)": 0.182, "(011)": 0.203, "(111)": 0.191}}, "PBEsol": {"rho_lambda_1e-16_ohm_m2": {"along a": 46.9, "along b": 29.1, "along c": 37.4, "mean": 36.4}, "mean_speed_1e5_m_s": 2.65, "ballistic_conductance_1e15_S_m2": {"(001)": 0.203, "(100)": 0.176, "(010)": 0.24, "(110)": 0.2, "(101)": 0.195, "(011)": 0.212, "(111)": 0.201}}, "LAK": {"rho_lambda_1e-16_ohm_m2": {"along a": 53.4, "along b": 27.4, "along c": 45.8, "mean": 39.0}, "mean_speed_1e5_m_s": 2.83, "ballistic_conductance_1e15_S_m2": {"(001)": 0.176, "(100)": 0.159, "(010)": 0.245, "(110)": 0.193, "(101)": 0.172, "(011)": 0.194, "(111)": 0.183}}, "HSE06": {"rho_lambda_1e-16_ohm_m2": {"along a": 56.6, "along b": 27.6, "along c": 48.7, "mean": 40.3}, "mean_speed_1e5_m_s": 3.31, "ballistic_conductance_1e15_S_m2": {"(001)": 0.168, "(100)": 0.152, "(010)": 0.242, "(110)": 0.188, "(101)": 0.164, "(011)": 0.188, "(111)": 0.176}}, "r²SCAN with spin–orbit coupling": {"rho_lambda_1e-16_ohm_m2": {"along a": 56.7, "along b": 31.7, "along c": 43.9, "mean": 41.7}, "mean_speed_1e5_m_s": 2.59, "ballistic_conductance_1e15_S_m2": {"(001)": 0.175, "(100)": 0.149, "(010)": 0.217, "(110)": 0.176, "(101)": 0.168, "(011)": 0.186, "(111)": 0.174}}}, "at_0_K": {"Hall_coefficient_1e-10_m3_C": {"r²SCAN": {"equal_mean_free_paths": {"field along a": -10.6, "field along b": -30.4, "field along c": -5.65, "mean": -15.5}, "equal_relaxation_times": {"field along a": -4.14, "field along b": -20.4, "field along c": -4.42, "mean": -9.66}}, "HSE06": {"equal_mean_free_paths": {"field along a": -8.52, "field along b": -37.2, "field along c": -7.79, "mean": -17.8}, "equal_relaxation_times": {"field along a": -2.47, "field along b": -27.8, "field along c": -5.55, "mean": -11.9}}, "r²SCAN with spin–orbit coupling": {"equal_mean_free_paths": {"field along a": -17.5, "field along b": -32.9, "field along c": -3.93, "mean": -18.1}, "equal_relaxation_times": {"field along a": -14.7, "field along b": -23.7, "field along c": -3.03, "mean": -13.8}}}, "largest_change_of_a_component_with_finer_meshes_and_sheets_in_r²SCAN": {"equal_mean_free_paths": {"1e-10_m3_C": 0.048, "percent_of_the_largest_component": 0.2}, "equal_relaxation_times": {"1e-10_m3_C": 0.046, "percent_of_the_largest_component": 0.2}}}, "copper_calculated_likewise": {"Hall_coefficient_at_295_K_1e-10_m3_C": {"with_the_phonons'_scattering": {"r²SCAN": -0.399, "PBEsol": -0.389, "RPBE": -0.477}, "equal_mean_free_paths": {"r²SCAN": -0.357, "PBEsol": -0.358, "LAK": -0.35, "HSE06": -0.375}, "equal_relaxation_times": {"r²SCAN": -0.452, "PBEsol": -0.453, "LAK": -0.444, "HSE06": -0.472}}, "transverse_magnetoresistance_at_100_T_nm_percent": {"r²SCAN": 0.027, "PBEsol": 0.027, "LAK": 0.027, "HSE06": 0.028}}, "structure_in_r²SCAN": {"conventional_cell": {"lengths_A": [7.1678, 8.8325, 6.1283], "angles_deg": [90.0, 90.0, 90.0]}, "primitive_vectors_A": [[7.1678, 0.0, 0.0], [0.0, 8.8325, 0.0], [0.0, 0.0, 6.1283]], "fractional_sites": [["Lu", 0.0404, 0.25, 0.1262], ["Lu", 0.4596, 0.75, 0.6262], ["Lu", 0.9596, 0.75, 0.8738], ["Lu", 0.5404, 0.25, 0.3738], ["Lu", 0.1766, 0.0624, 0.6679], ["Lu", 0.3234, 0.9376, 0.1679], ["Lu", 0.8234, 0.5624, 0.3321], ["Lu", 0.6766, 0.4376, 0.8321], ["Lu", 0.8234, 0.9376, 0.3321], ["Lu", 0.6766, 0.0624, 0.8321], ["Lu", 0.1766, 0.4376, 0.6679], ["Lu", 0.3234, 0.5624, 0.1679], ["Ru", 0.3852, 0.25, 0.9659], ["Ru", 0.1148, 0.75, 0.4659], ["Ru", 0.6148, 0.75, 0.0341], ["Ru", 0.8852, 0.25, 0.5341]]}, "notes_on_the_results": {"doubts": ["In HSE06 the program warned of a possible lower state, with a gap or unpaired spins, though true metals can get that warning too. None was searched for.", "In r²SCAN its bands' parts of the mean Hall coefficient for equal paths nearly cancel, so unequal scattering could change even its sign."]}, "run_times": ["r²SCAN relaxation of the crystal, with a search for lower electronic states, in our DFT code (16 atoms): 412 s on 32 vCPUs (AMD EPYC).", "r²SCAN Fermi sheets at 295 K, with their orbits in a magnetic field, in our DFT code, in which at least one calculation stopped for want of memory: 1,492 s on 16 vCPUs (Intel Xeon).", "r²SCAN Fermi sheets at 295 K, with their orbits in a magnetic field, in our DFT code (16 atoms): 322 s on 16 vCPUs (Intel Xeon).", "r²SCAN Fermi sheets at 0 K, with their orbits in a magnetic field, in our DFT code, 2 runs (16 atoms): 155 to 208 s each on 16 vCPUs (Intel Xeon).", "PBEsol Fermi sheets at 295 K, with their orbits in a magnetic field, in our DFT code, in which at least one calculation stopped for want of memory: 1,889 s on 16 vCPUs (Intel Xeon).", "PBEsol Fermi sheets at 295 K, with their orbits in a magnetic field, in our DFT code (16 atoms): 187 s on 16 vCPUs (Intel Xeon).", "LAK Fermi sheets at 295 K, with their orbits in a magnetic field, in our DFT code, in which at least one calculation stopped for want of memory: 855 s on 16 vCPUs (Intel Xeon).", "LAK Fermi sheets at 295 K, with their orbits in a magnetic field, in our DFT code (16 atoms): 195 s on 16 vCPUs (Intel Xeon).", "HSE06 Fermi sheets at 295 K, with their orbits in a magnetic field, in our DFT code, in which at least one calculation stopped for want of memory: 1,104 s on 16 vCPUs (Intel Xeon).", "HSE06 Fermi sheets at 295 K, with their orbits in a magnetic field, in our DFT code (16 atoms): 195 s on 16 vCPUs (AMD EPYC).", "HSE06 Fermi sheets at 0 K, with their orbits in a magnetic field, in our DFT code (16 atoms): 449 s on 16 vCPUs (Intel Xeon).", "r²SCAN with spin–orbit coupling Fermi sheets at 295 K, with their orbits in a magnetic field, in our DFT code, in which at least one calculation stopped for want of memory: 1,983 s on 16 vCPUs (Intel Xeon).", "r²SCAN with spin–orbit coupling Fermi sheets at 295 K, with their orbits in a magnetic field, in our DFT code (16 atoms): 416 s on 16 vCPUs (Intel Xeon).", "r²SCAN with spin–orbit coupling Fermi sheets at 0 K, with their orbits in a magnetic field, in our DFT code (16 atoms): 466 s on 16 vCPUs (Intel Xeon).", "r²SCAN Fermi sheets at 295 K, for the sum over their triangles, in our DFT code (16 atoms): 763 s on 16 vCPUs (AMD EPYC).", "PBEsol Fermi sheets at 295 K, for the sum over their triangles, in our DFT code (16 atoms): 1,173 s on 16 vCPUs (AMD EPYC 9755).", "LAK Fermi sheets at 295 K, for the sum over their triangles, in our DFT code (16 atoms): 2,739 s on 16 vCPUs (Intel Xeon).", "HSE06 Fermi sheets at 295 K, for the sum over their triangles, in our DFT code (16 atoms): 2,661 s on 16 vCPUs (Intel Xeon).", "r²SCAN with spin–orbit coupling Fermi sheets at 295 K, for the sum over their triangles, in our DFT code, in which at least one calculation stopped for want of memory: 801 s on 16 vCPUs (Intel Xeon).", "r²SCAN with spin–orbit coupling Fermi sheets at 295 K, for the sum over their triangles, in our DFT code (16 atoms): 1,484 s on 32 vCPUs (AMD EPYC)."]}